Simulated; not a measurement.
{"series": "Exchange of OEt in Al(OEt)3 with a co-reactant, in the gas", "what_changes": "the co-reactant", "about": "These values are gathered from the members' own records, and the series may have further members that aren't given here. A pair of members is compared in the methods that have both. The methods disagree on it if two put it in opposite orders, each by more than any stated margin, and it's otherwise too close to tell if one is within that margin. Signs are counted likewise. A percentage is null where the mean size is within the margin. Agreement between methods doesn't show that they're right.", "quantities": [{"quantity": "the reaction's enthalpy at 298 K, in kJ/mol", "methods_and_checks": ["Single points, in Gaussian bases, on PBE0-D3(BJ) structures, with shared vibrational and spin–orbit terms. CCSD(T) is in a triple-zeta basis, with MP2's correction to quadruple zeta. A member may never have been made. The check that follows covers only the members that are marked as within it. On 30 measured exchange enthalpies (nearly all the mean, per ligand, of replacing all of a centre's halides, methyls or hydrides with HF or water), ωB97M-V is off by a mean of 5 kJ/mol (11%), and passes the marks that were set beforehand."], "members": [{"member": "HF, which leaves F on the centre and gives H–OEt", "ωB97M-V": -45.0, "PBE0-D3(BJ)": -43.8, "r²SCAN-D4": -47.1, "ωB97M(2)": -45.5, "CCSD(T)": -45.6}, {"member": "NH3, which leaves NH2 on the centre and gives H–OEt", "ωB97M-V": 43.9, "PBE0-D3(BJ)": 42.1, "r²SCAN-D4": 45.6, "ωB97M(2)": 44.2, "CCSD(T)": 45.5}, {"member": "H2O, which leaves OH on the centre and gives H–OEt", "ωB97M-V": -0.7, "PBE0-D3(BJ)": -0.3, "r²SCAN-D4": -1.1, "ωB97M(2)": -1.0, "CCSD(T)": 0.0}, {"member": "H2S, which leaves SH on the centre and gives H–OEt", "ωB97M-V": 24.0, "PBE0-D3(BJ)": 15.4, "r²SCAN-D4": 22.1, "ωB97M(2)": 22.1, "CCSD(T)": 24.8}], "agreement": {"margin": 4.0, "all methods": {"on_each_member's_sign": {"agree": 3, "disagree": 0, "too_close_to_tell": 1}, "on_each_pair's_order": {"agree": 6, "disagree": 0}}, "PBE0-D3(BJ) against ωB97M-V": {"on_each_member's_sign": {"agree": 3, "disagree": 0, "too_close_to_tell": 1}, "on_each_pair's_order": {"agree": 6, "disagree": 0}, "mean_difference": -2.2, "mean_absolute_difference_as_percent_of_the_mean_size": 10.6, "mean_absolute_difference_in_changes_between_members_as_percent_of_their_mean_size": 10.8}, "r²SCAN-D4 against ωB97M-V": {"on_each_member's_sign": {"agree": 3, "disagree": 0, "too_close_to_tell": 1}, "on_each_pair's_order": {"agree": 6, "disagree": 0}, "mean_difference": -0.675, "mean_absolute_difference_as_percent_of_the_mean_size": 5.4, "mean_absolute_difference_in_changes_between_members_as_percent_of_their_mean_size": 4.4}, "ωB97M(2) against ωB97M-V": {"on_each_member's_sign": {"agree": 3, "disagree": 0, "too_close_to_tell": 1}, "on_each_pair's_order": {"agree": 6, "disagree": 0}, "mean_difference": -0.6, "mean_absolute_difference_as_percent_of_the_mean_size": 2.6, "mean_absolute_difference_in_changes_between_members_as_percent_of_their_mean_size": 2.3}, "CCSD(T) against ωB97M-V": {"on_each_member's_sign": {"agree": 3, "disagree": 0, "too_close_to_tell": 1}, "on_each_pair's_order": {"agree": 6, "disagree": 0}, "mean_difference": 0.625, "mean_absolute_difference_as_percent_of_the_mean_size": 3.3, "mean_absolute_difference_in_changes_between_members_as_percent_of_their_mean_size": 2.3}}}, {"quantity": "the saddle point's enthalpy over the separate reactants at 298 K, in kJ/mol", "methods_and_checks": ["Single points, in Gaussian bases, on PBE0-D3(BJ) structures, with shared vibrational and spin–orbit terms. CCSD(T) is in a triple-zeta basis, with MP2's correction to quadruple zeta. A member may never have been made. The check that follows covers only the members that are marked as within it. A check on 9 measured activation energies (of β-hydride elimination from alkyls of B, Al and Ga, and of the decay of SiH4, Si2H6 and GeH4) missed its marks, as only 5 gave a saddle in PBE0. With ωB97M-V added for such saddles, 9 of the same cases give one, and ωB97M-V is off by a mean of 10 kJ/mol (6.3%), and most on Si2H6, whose saddle lies under its products. Its changes between like molecules are 83% off, and too few are clear for a verdict. Any complex of the two reactants isn't calculated here. Where a Lewis acid meets a base such as NH3 or H2O, the barrier from their complex can be higher by 100 kJ/mol or more."], "members": [{"member": "NH3, which leaves NH2 on the centre and gives H–OEt", "note": "The saddle lies below the separate reactants, which first bind to each other. In enthalpy the saddle lies below the separate products, so parting those takes more than this barrier.", "ωB97M-V": -35.2, "PBE0-D3(BJ)": -45.5, "r²SCAN-D4": -46.7, "ωB97M(2)": -32.2, "CCSD(T)": -33.4}, {"member": "H2O, which leaves OH on the centre and gives H–OEt", "note": "The saddle lies below the separate reactants, which first bind to each other. In enthalpy the saddle lies below the separate products, so parting those takes more than this barrier.", "ωB97M-V": -64.4, "PBE0-D3(BJ)": -71.2, "r²SCAN-D4": -77.0, "ωB97M(2)": -60.6, "CCSD(T)": -61.9}, {"member": "H2S, which leaves SH on the centre and gives H–OEt", "note": "The saddle lies below the separate reactants, which first bind to each other. In enthalpy the saddle lies below the separate products, so parting those takes more than this barrier.", "ωB97M-V": -20.9, "PBE0-D3(BJ)": -38.0, "r²SCAN-D4": -39.6, "ωB97M(2)": -19.7, "CCSD(T)": -19.1}], "agreement": {"margin": 4.0, "all methods": {"on_each_member's_sign": {"agree": 3, "disagree": 0}, "on_each_pair's_order": {"agree": 3, "disagree": 0}}, "PBE0-D3(BJ) against ωB97M-V": {"on_each_member's_sign": {"agree": 3, "disagree": 0}, "on_each_pair's_order": {"agree": 3, "disagree": 0}, "mean_difference": -11.4, "mean_absolute_difference_as_percent_of_the_mean_size": 28.4, "mean_absolute_difference_in_changes_between_members_as_percent_of_their_mean_size": 23.7}, "r²SCAN-D4 against ωB97M-V": {"on_each_member's_sign": {"agree": 3, "disagree": 0}, "on_each_pair's_order": {"agree": 3, "disagree": 0}, "mean_difference": -14.3, "mean_absolute_difference_as_percent_of_the_mean_size": 35.5, "mean_absolute_difference_in_changes_between_members_as_percent_of_their_mean_size": 16.6}, "ωB97M(2) against ωB97M-V": {"on_each_member's_sign": {"agree": 3, "disagree": 0}, "on_each_pair's_order": {"agree": 3, "disagree": 0}, "mean_difference": 2.67, "mean_absolute_difference_as_percent_of_the_mean_size": 6.6, "mean_absolute_difference_in_changes_between_members_as_percent_of_their_mean_size": 6.0}, "CCSD(T) against ωB97M-V": {"on_each_member's_sign": {"agree": 3, "disagree": 0}, "on_each_pair's_order": {"agree": 3, "disagree": 0}, "mean_difference": 2.03, "mean_absolute_difference_as_percent_of_the_mean_size": 5.1, "mean_absolute_difference_in_changes_between_members_as_percent_of_their_mean_size": 1.6}}}]}